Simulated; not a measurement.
{"series": "interstitial In in a stack of amorphous HfO₂ on amorphous InGa₃Zn₂O₈, by its depth at interface 1, amorphous InGa₃Zn₂O₈ under amorphous HfO₂", "what_changes": "its depth, and with it the local bonds and strain, and the potential of any built-in field, which in a glass is an accident of this small cell", "about": "These values are gathered from the members' own records, and the series may have further members that aren't given here. A pair of members is compared in the methods that have both. The methods disagree on it if two put it in opposite orders, each by more than any stated margin, and it's otherwise too close to tell if one is within that margin. Signs are counted likewise. A percentage is null where the mean size is within the margin. Agreement between methods doesn't show that they're right.", "quantities": [{"quantity": "the formation energy of charge +3, in eV, with atoms exchanged with their elements and the Fermi level at the valence edge of amorphous InGa₃Zn₂O₈"}, {"quantity": "the level +3/+2, in eV over the valence edge of amorphous InGa₃Zn₂O₈", "methods_and_checks": ["Plane-wave PAW DFT, with waves that fade out about a cutoff of 510 eV and end at 561, the one k-point (¼, ¼, ¼) and 0.01 eV of Gaussian smearing. The meta-GGA r²SCAN and the screened hybrid HSE06 each relaxed all the atoms, at a fixed lattice. Each cell is a periodic stack of 200 to 350 atoms or so, and a charge's images are corrected for in a model of layered dielectrics. Each charge has the lowest form that a search found near that site with the charge kept at the defect. Where a level lies outside the stack's gap, one of its charges is only metastable, and may lie several eV over a form that gives its carrier to the bands. A layer's band edges are calculated apart, in the same functional on a k-mesh, and lined up by the potential at its inner atoms. They are the bulk material's, and lack a thin layer's confinement, though a monolayer's are those of the lone sheet. A crystal's have r²SCAN's shift from spin–orbit coupling, which nothing else has, and a glass's lie in the tails of its bands. Against 10 measured levels of dangling bonds at Si and SiC under SiO₂, HSE06 was 0.58 eV off on average (28% of the gap). That failed our check, as it did no better between like cases than predicting no change. On Si its +1/0 levels were on average 0.31 eV too low (28%), and its 0/−1 levels 0.13 eV too high (12%). On SiC those of a C adatom over a second-layer C, which may not be the measured centre, were 2.01 eV too high (62%). Against 46 measured levels of main-group defects in bulk crystals, placed in the middle of such stacks' channels, HSE06 gave a value for 43, and was 0.13 eV off on average (7% of the gap). That missed our marks, but beat predicting no change between like cases. Against 24 measured levels of transition metals placed likewise, HSE06 was 0.18 eV off on average (13% of the gap). That passed our check. Against 9 measured levels in insulators, which are less surely assigned, HSE06 gave a value for 7, and was 0.54 eV off on average (8% of the insulator's calculated gap), mostly too low. That missed our marks, but beat predicting no change between like cases. Against 36 measured valence offsets at insulators, HSE06 was 0.73 eV off on average (36% of their size), mostly too low. That missed our marks, but beat predicting no change between like cases. HSE06's isotropic hyperfine couplings were a median of 22% from 9 measured ones. That missed our marks, but beat predicting no change between like cases."], "members": [{"member": "in charge +3, 6.1 Å into the amorphous InGa₃Zn₂O₈ from interface 2, amorphous InGa₃Zn₂O₈ over amorphous HfO₂; in charge +2, 6.2 Å into the amorphous InGa₃Zn₂O₈ from interface 2, amorphous InGa₃Zn₂O₈ over amorphous HfO₂ (started beside O65)", "note": "In HSE06 these two charges are never the lowest together. A cell of twice the area moves HSE06's energy of charge +3 by -0.21 eV, so the values aren't converged to better than that. In a cell of twice the area, charge +2 didn't stay at the defect or gave no result, so it may be bound only by the small cell.", "HSE06": 3.42, "HISS": 4.23, "TASK": 2.77, "r²SCAN": 2.39}, {"member": "in charge +3, 0.3 Å into the amorphous InGa₃Zn₂O₈ from interface 1, amorphous InGa₃Zn₂O₈ under amorphous HfO₂; in charge +2, 0.2 Å into the amorphous InGa₃Zn₂O₈ from interface 1, amorphous InGa₃Zn₂O₈ under amorphous HfO₂ (started beside O257)", "note": "In HSE06 these two charges are never the lowest together. A cell of twice the area moves HSE06's energy of charge +3 by -0.16 eV, so the values aren't converged to better than that. In a cell of twice the area, charge +2 didn't stay at the defect or gave no result, so it may be bound only by the small cell.", "HSE06": 4.01, "HISS": 4.72, "TASK": 3.64}, {"member": "in charge +3, 0.3 Å into the amorphous InGa₃Zn₂O₈ from interface 1, amorphous InGa₃Zn₂O₈ under amorphous HfO₂; in charge +2, 0.2 Å into the amorphous InGa₃Zn₂O₈ from interface 1, amorphous InGa₃Zn₂O₈ under amorphous HfO₂ (started beside O113)", "note": "In HSE06 these two charges are never the lowest together. A cell of twice the area moves HSE06's energy of charge +3 by -0.17 eV, so the values aren't converged to better than that. In a cell of twice the area, charge +2 didn't stay at the defect or gave no result, so it may be bound only by the small cell.", "HSE06": 4.0, "HISS": 4.71, "TASK": 3.63}, {"member": "in charge +3, 0.3 Å into the amorphous InGa₃Zn₂O₈ from interface 1, amorphous InGa₃Zn₂O₈ under amorphous HfO₂; in charge +2, 0.2 Å into the amorphous InGa₃Zn₂O₈ from interface 1, amorphous InGa₃Zn₂O₈ under amorphous HfO₂ (started beside O227)", "note": "In HSE06 these two charges are never the lowest together. In charge +2 the atoms ended in different forms in HSE06 and r²SCAN, so part of their difference is one of structure. A cell of twice the area moves HSE06's energy of charge +3 by -0.17 eV, so the values aren't converged to better than that. In a cell of twice the area, charge +2 didn't stay at the defect or gave no result, so it may be bound only by the small cell.", "HSE06": 4.0, "HISS": 4.71, "TASK": 3.63, "r²SCAN": 3.95}, {"member": "in charge +3, 0.3 Å into the amorphous InGa₃Zn₂O₈ from interface 1, amorphous InGa₃Zn₂O₈ under amorphous HfO₂; in charge +2, 0.2 Å into the amorphous InGa₃Zn₂O₈ from interface 1, amorphous InGa₃Zn₂O₈ under amorphous HfO₂ (started beside O193)", "note": "In HSE06 these two charges are never the lowest together. In charge +1 the atoms ended in different forms in HSE06 and r²SCAN, so part of their difference is one of structure. A cell of twice the area moves HSE06's energy of charge +3 by -0.17 eV, so the values aren't converged to better than that. In a cell of twice the area, charge +2 didn't stay at the defect or gave no result, so it may be bound only by the small cell.", "HSE06": 4.0, "HISS": 4.72, "TASK": 3.64}, {"member": "in charge +3, 6.0 Å into the amorphous HfO₂ from interface 1, amorphous InGa₃Zn₂O₈ under amorphous HfO₂; in charge +2, 6.0 Å into the amorphous HfO₂ from interface 1, amorphous InGa₃Zn₂O₈ under amorphous HfO₂ (started beside O221)", "note": "In HSE06 these two charges are never the lowest together. A cell of twice the area moves HSE06's energy of charge +3 by -0.16 eV, so the values aren't converged to better than that.", "HSE06": 4.09, "HISS": 4.77, "TASK": 3.42, "r²SCAN": 3.15}], "agreement": {"margin": 0.05, "HISS against HSE06": {"on_each_member's_sign": {"agree": 6, "disagree": 0}, "on_each_pair's_order": {"agree": 7, "disagree": 0, "too_close_to_tell": 8}, "mean_difference": 0.723, "mean_absolute_difference_as_percent_of_the_mean_size": 18.5, "mean_absolute_difference_in_changes_between_members_as_percent_of_their_mean_size": 20.1}, "TASK against HSE06": {"on_each_member's_sign": {"agree": 6, "disagree": 0}, "on_each_pair's_order": {"agree": 5, "disagree": 4, "too_close_to_tell": 6}, "mean_difference": -0.465, "mean_absolute_difference_as_percent_of_the_mean_size": 11.9, "mean_absolute_difference_in_changes_between_members_as_percent_of_their_mean_size": 70.7}, "r²SCAN against HSE06": {"on_each_member's_sign": {"agree": 3, "disagree": 0}, "on_each_pair's_order": {"agree": 2, "disagree": 1}, "mean_difference": -0.673, "mean_absolute_difference_as_percent_of_the_mean_size": 17.5, "mean_absolute_difference_in_changes_between_members_as_percent_of_their_mean_size": 146.3}}}, {"quantity": "the level +3/+1, in eV over the valence edge of amorphous InGa₃Zn₂O₈", "methods_and_checks": ["Plane-wave PAW DFT, with waves that fade out about a cutoff of 510 eV and end at 561, the one k-point (¼, ¼, ¼) and 0.01 eV of Gaussian smearing. The meta-GGA r²SCAN and the screened hybrid HSE06 each relaxed all the atoms, at a fixed lattice. Each cell is a periodic stack of 200 to 350 atoms or so, and a charge's images are corrected for in a model of layered dielectrics. Each charge has the lowest form that a search found near that site with the charge kept at the defect. Where a level lies outside the stack's gap, one of its charges is only metastable, and may lie several eV over a form that gives its carrier to the bands. A layer's band edges are calculated apart, in the same functional on a k-mesh, and lined up by the potential at its inner atoms. They are the bulk material's, and lack a thin layer's confinement, though a monolayer's are those of the lone sheet. A crystal's have r²SCAN's shift from spin–orbit coupling, which nothing else has, and a glass's lie in the tails of its bands. Against 10 measured levels of dangling bonds at Si and SiC under SiO₂, HSE06 was 0.58 eV off on average (28% of the gap). That failed our check, as it did no better between like cases than predicting no change. On Si its +1/0 levels were on average 0.31 eV too low (28%), and its 0/−1 levels 0.13 eV too high (12%). On SiC those of a C adatom over a second-layer C, which may not be the measured centre, were 2.01 eV too high (62%). Against 46 measured levels of main-group defects in bulk crystals, placed in the middle of such stacks' channels, HSE06 gave a value for 43, and was 0.13 eV off on average (7% of the gap). That missed our marks, but beat predicting no change between like cases. Against 24 measured levels of transition metals placed likewise, HSE06 was 0.18 eV off on average (13% of the gap). That passed our check. Against 9 measured levels in insulators, which are less surely assigned, HSE06 gave a value for 7, and was 0.54 eV off on average (8% of the insulator's calculated gap), mostly too low. That missed our marks, but beat predicting no change between like cases. Against 36 measured valence offsets at insulators, HSE06 was 0.73 eV off on average (36% of their size), mostly too low. That missed our marks, but beat predicting no change between like cases. HSE06's isotropic hyperfine couplings were a median of 22% from 9 measured ones. That missed our marks, but beat predicting no change between like cases."], "members": [{"member": "in charge +3, 6.1 Å into the amorphous InGa₃Zn₂O₈ from interface 2, amorphous InGa₃Zn₂O₈ over amorphous HfO₂; in charge +1, 6.3 Å into the amorphous InGa₃Zn₂O₈ from interface 2, amorphous InGa₃Zn₂O₈ over amorphous HfO₂ (started beside O65)", "note": "A cell of twice the area moves HSE06's energy of charge +3 by -0.21 eV, so the values aren't converged to better than that. In a cell of twice the area, charge +2 didn't stay at the defect or gave no result, so it may be bound only by the small cell.", "HSE06": 2.91, "HISS": 3.62, "TASK": 2.21, "r²SCAN": 1.96}, {"member": "in charge +3, 0.3 Å into the amorphous InGa₃Zn₂O₈ from interface 1, amorphous InGa₃Zn₂O₈ under amorphous HfO₂; in charge +1, 0.4 Å into the amorphous InGa₃Zn₂O₈ from interface 1, amorphous InGa₃Zn₂O₈ under amorphous HfO₂ (started beside O113)", "note": "A cell of twice the area moves HSE06's energy of charge +3 by -0.17 eV, so the values aren't converged to better than that. In a cell of twice the area, charge +2 didn't stay at the defect or gave no result, so it may be bound only by the small cell.", "HSE06": 3.55, "HISS": 4.19, "TASK": 3.1, "r²SCAN": 2.69}, {"member": "in charge +3, 0.3 Å into the amorphous InGa₃Zn₂O₈ from interface 1, amorphous InGa₃Zn₂O₈ under amorphous HfO₂; in charge +1, 0.4 Å into the amorphous InGa₃Zn₂O₈ from interface 1, amorphous InGa₃Zn₂O₈ under amorphous HfO₂ (started beside O227)", "note": "In charge +2 the atoms ended in different forms in HSE06 and r²SCAN, so part of their difference is one of structure. A cell of twice the area moves HSE06's energy of charge +3 by -0.17 eV, so the values aren't converged to better than that. In a cell of twice the area, charge +2 didn't stay at the defect or gave no result, so it may be bound only by the small cell.", "HSE06": 3.55, "HISS": 4.19, "TASK": 3.1, "r²SCAN": 2.69}, {"member": "in charge +3, 0.3 Å into the amorphous InGa₃Zn₂O₈ from interface 1, amorphous InGa₃Zn₂O₈ under amorphous HfO₂; in charge +1, 0.4 Å into the amorphous InGa₃Zn₂O₈ from interface 1, amorphous InGa₃Zn₂O₈ under amorphous HfO₂ (started beside O257)", "note": "A cell of twice the area moves HSE06's energy of charge +3 by -0.16 eV, so the values aren't converged to better than that. In a cell of twice the area, charge +2 didn't stay at the defect or gave no result, so it may be bound only by the small cell.", "HSE06": 3.55, "HISS": 4.19, "TASK": 3.1, "r²SCAN": 2.69}, {"member": "in charge +3, 0.3 Å into the amorphous InGa₃Zn₂O₈ from interface 1, amorphous InGa₃Zn₂O₈ under amorphous HfO₂; in charge +1, 0.4 Å into the amorphous InGa₃Zn₂O₈ from interface 1, amorphous InGa₃Zn₂O₈ under amorphous HfO₂ (started beside O193)", "note": "In charge +1 the atoms ended in different forms in HSE06 and r²SCAN, so part of their difference is one of structure. A cell of twice the area moves HSE06's energy of charge +3 by -0.17 eV, so the values aren't converged to better than that. In a cell of twice the area, charge +2 didn't stay at the defect or gave no result, so it may be bound only by the small cell.", "HSE06": 3.55, "HISS": 4.19, "TASK": 3.11, "r²SCAN": 2.82}, {"member": "in charge +3, 6.0 Å into the amorphous HfO₂ from interface 1, amorphous InGa₃Zn₂O₈ under amorphous HfO₂; in charge +1, 6.0 Å into the amorphous HfO₂ from interface 1, amorphous InGa₃Zn₂O₈ under amorphous HfO₂ (started beside O221)", "note": "A cell of twice the area moves HSE06's energy of charge +3 by -0.16 eV, so the values aren't converged to better than that.", "HSE06": 3.66, "HISS": 4.31, "TASK": 3.01, "r²SCAN": 2.78}], "agreement": {"margin": 0.05, "HISS against HSE06": {"on_each_member's_sign": {"agree": 6, "disagree": 0}, "on_each_pair's_order": {"agree": 9, "disagree": 0, "too_close_to_tell": 6}, "mean_difference": 0.653, "mean_absolute_difference_as_percent_of_the_mean_size": 18.9, "mean_absolute_difference_in_changes_between_members_as_percent_of_their_mean_size": 10.1}, "TASK against HSE06": {"on_each_member's_sign": {"agree": 6, "disagree": 0}, "on_each_pair's_order": {"agree": 5, "disagree": 4, "too_close_to_tell": 6}, "mean_difference": -0.523, "mean_absolute_difference_as_percent_of_the_mean_size": 15.1, "mean_absolute_difference_in_changes_between_members_as_percent_of_their_mean_size": 50.7}, "r²SCAN against HSE06": {"on_each_member's_sign": {"agree": 6, "disagree": 0}, "on_each_pair's_order": {"agree": 8, "disagree": 0, "too_close_to_tell": 7}, "mean_difference": -0.857, "mean_absolute_difference_as_percent_of_the_mean_size": 24.7, "mean_absolute_difference_in_changes_between_members_as_percent_of_their_mean_size": 30.9}}}, {"quantity": "the formation energy of charge +2, in eV, with atoms exchanged with their elements and the Fermi level at the valence edge of amorphous InGa₃Zn₂O₈"}, {"quantity": "the level +2/+1, in eV over the valence edge of amorphous InGa₃Zn₂O₈", "methods_and_checks": ["Plane-wave PAW DFT, with waves that fade out about a cutoff of 510 eV and end at 561, the one k-point (¼, ¼, ¼) and 0.01 eV of Gaussian smearing. The meta-GGA r²SCAN and the screened hybrid HSE06 each relaxed all the atoms, at a fixed lattice. Each cell is a periodic stack of 200 to 350 atoms or so, and a charge's images are corrected for in a model of layered dielectrics. Each charge has the lowest form that a search found near that site with the charge kept at the defect. Where a level lies outside the stack's gap, one of its charges is only metastable, and may lie several eV over a form that gives its carrier to the bands. A layer's band edges are calculated apart, in the same functional on a k-mesh, and lined up by the potential at its inner atoms. They are the bulk material's, and lack a thin layer's confinement, though a monolayer's are those of the lone sheet. A crystal's have r²SCAN's shift from spin–orbit coupling, which nothing else has, and a glass's lie in the tails of its bands. Against 10 measured levels of dangling bonds at Si and SiC under SiO₂, HSE06 was 0.58 eV off on average (28% of the gap). That failed our check, as it did no better between like cases than predicting no change. On Si its +1/0 levels were on average 0.31 eV too low (28%), and its 0/−1 levels 0.13 eV too high (12%). On SiC those of a C adatom over a second-layer C, which may not be the measured centre, were 2.01 eV too high (62%). Against 46 measured levels of main-group defects in bulk crystals, placed in the middle of such stacks' channels, HSE06 gave a value for 43, and was 0.13 eV off on average (7% of the gap). That missed our marks, but beat predicting no change between like cases. Against 24 measured levels of transition metals placed likewise, HSE06 was 0.18 eV off on average (13% of the gap). That passed our check. Against 9 measured levels in insulators, which are less surely assigned, HSE06 gave a value for 7, and was 0.54 eV off on average (8% of the insulator's calculated gap), mostly too low. That missed our marks, but beat predicting no change between like cases. Against 36 measured valence offsets at insulators, HSE06 was 0.73 eV off on average (36% of their size), mostly too low. That missed our marks, but beat predicting no change between like cases. HSE06's isotropic hyperfine couplings were a median of 22% from 9 measured ones. That missed our marks, but beat predicting no change between like cases."], "members": [{"member": "in charge +2, 6.2 Å into the amorphous InGa₃Zn₂O₈ from interface 2, amorphous InGa₃Zn₂O₈ over amorphous HfO₂; in charge +1, 6.3 Å into the amorphous InGa₃Zn₂O₈ from interface 2, amorphous InGa₃Zn₂O₈ over amorphous HfO₂ (started beside O65)", "note": "In HSE06 these two charges are never the lowest together. A cell of twice the area moves HSE06's energy of charge +3 by -0.21 eV, so the values aren't converged to better than that. In a cell of twice the area, charge +2 didn't stay at the defect or gave no result, so it may be bound only by the small cell.", "HSE06": 2.4, "HISS": 3.02, "TASK": 1.66, "r²SCAN": 1.53}, {"member": "in charge +2, 0.2 Å into the amorphous InGa₃Zn₂O₈ from interface 1, amorphous InGa₃Zn₂O₈ under amorphous HfO₂; in charge +1, 0.4 Å into the amorphous InGa₃Zn₂O₈ from interface 1, amorphous InGa₃Zn₂O₈ under amorphous HfO₂ (started beside O257)", "note": "In HSE06 these two charges are never the lowest together. A cell of twice the area moves HSE06's energy of charge +3 by -0.16 eV, so the values aren't converged to better than that. In a cell of twice the area, charge +2 didn't stay at the defect or gave no result, so it may be bound only by the small cell.", "HSE06": 3.1, "HISS": 3.67, "TASK": 2.56}, {"member": "in charge +2, 0.2 Å into the amorphous InGa₃Zn₂O₈ from interface 1, amorphous InGa₃Zn₂O₈ under amorphous HfO₂; in charge +1, 0.4 Å into the amorphous InGa₃Zn₂O₈ from interface 1, amorphous InGa₃Zn₂O₈ under amorphous HfO₂ (started beside O227)", "note": "In HSE06 these two charges are never the lowest together. In charge +2 the atoms ended in different forms in HSE06 and r²SCAN, so part of their difference is one of structure. A cell of twice the area moves HSE06's energy of charge +3 by -0.17 eV, so the values aren't converged to better than that. In a cell of twice the area, charge +2 didn't stay at the defect or gave no result, so it may be bound only by the small cell.", "HSE06": 3.11, "HISS": 3.67, "TASK": 2.57, "r²SCAN": 1.43}, {"member": "in charge +2, 0.2 Å into the amorphous InGa₃Zn₂O₈ from interface 1, amorphous InGa₃Zn₂O₈ under amorphous HfO₂; in charge +1, 0.4 Å into the amorphous InGa₃Zn₂O₈ from interface 1, amorphous InGa₃Zn₂O₈ under amorphous HfO₂ (started beside O113)", "note": "In HSE06 these two charges are never the lowest together. A cell of twice the area moves HSE06's energy of charge +3 by -0.17 eV, so the values aren't converged to better than that. In a cell of twice the area, charge +2 didn't stay at the defect or gave no result, so it may be bound only by the small cell.", "HSE06": 3.11, "HISS": 3.67, "TASK": 2.57}, {"member": "in charge +2, 0.2 Å into the amorphous InGa₃Zn₂O₈ from interface 1, amorphous InGa₃Zn₂O₈ under amorphous HfO₂; in charge +1, 0.4 Å into the amorphous InGa₃Zn₂O₈ from interface 1, amorphous InGa₃Zn₂O₈ under amorphous HfO₂ (started beside O193)", "note": "In HSE06 these two charges are never the lowest together. In charge +1 the atoms ended in different forms in HSE06 and r²SCAN, so part of their difference is one of structure. A cell of twice the area moves HSE06's energy of charge +3 by -0.17 eV, so the values aren't converged to better than that. In a cell of twice the area, charge +2 didn't stay at the defect or gave no result, so it may be bound only by the small cell.", "HSE06": 3.1, "HISS": 3.67, "TASK": 2.57}, {"member": "in charge +2, 6.0 Å into the amorphous HfO₂ from interface 1, amorphous InGa₃Zn₂O₈ under amorphous HfO₂; in charge +1, 6.0 Å into the amorphous HfO₂ from interface 1, amorphous InGa₃Zn₂O₈ under amorphous HfO₂ (started beside O221)", "note": "In HSE06 these two charges are never the lowest together. A cell of twice the area moves HSE06's energy of charge +3 by -0.16 eV, so the values aren't converged to better than that.", "HSE06": 3.24, "HISS": 3.85, "TASK": 2.61, "r²SCAN": 2.41}], "agreement": {"margin": 0.05, "HISS against HSE06": {"on_each_member's_sign": {"agree": 6, "disagree": 0}, "on_each_pair's_order": {"agree": 9, "disagree": 0, "too_close_to_tell": 6}, "mean_difference": 0.582, "mean_absolute_difference_as_percent_of_the_mean_size": 19.3, "mean_absolute_difference_in_changes_between_members_as_percent_of_their_mean_size": 10.6}, "TASK against HSE06": {"on_each_member's_sign": {"agree": 6, "disagree": 0}, "on_each_pair's_order": {"agree": 5, "disagree": 0, "too_close_to_tell": 10}, "mean_difference": -0.587, "mean_absolute_difference_as_percent_of_the_mean_size": 19.5, "mean_absolute_difference_in_changes_between_members_as_percent_of_their_mean_size": 31.1}, "r²SCAN against HSE06": {"on_each_member's_sign": {"agree": 3, "disagree": 0}, "on_each_pair's_order": {"agree": 2, "disagree": 1}, "mean_difference": -1.13, "mean_absolute_difference_as_percent_of_the_mean_size": 38.6, "mean_absolute_difference_in_changes_between_members_as_percent_of_their_mean_size": 101.2}}}, {"quantity": "the formation energy of charge +1, in eV, with atoms exchanged with their elements and the Fermi level at the valence edge of amorphous InGa₃Zn₂O₈"}]}